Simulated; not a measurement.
{"material": "amorphous Ti₀.₆Zr₀.₄O₂ on 3C-SiC", "family": "amorphous insulators on silicon, germanium and other cubic channels", "design": {"channel": "3C-SiC", "host": "Ti", "guest": "Zr", "share": 0.4, "nitrogen": 0}, "what": "one cell of amorphous Ti₀.₆Zr₀.₄O₂", "formula": "Ti21Zr14O70", "method": "Quenched from the melt with the learned potential PET-MAD, which also gave the vibrations, and relaxed with its cell in r²SCAN (our DFT code). The gap with vibrations is from one snapshot, so its difference from the gap at rest is noisy. A gap is at Γ. It passes over one filled level for every 20 anions, and up to as many empty ones that are spread over fewer than ten atoms. The optical permittivity is from r²SCAN in VASP.", "check_against_measurements": {"summary": "This method failed its check, against internal photoemission from one group on 12 channels and photoemission from seven groups on silicon. Between channels, a change in the insulator's conduction edge over the channel's valence edge was 0.68 eV off (root mean square), where 0.5 was allowed and predicting no change gives 0.70. A change of insulator was 0.69 eV off for electrons, against 0.64, and 0.87 for holes, against 0.92. Without silica, both were about twice as far off as predicting no change. Against internal photoemission, the conduction edges of insulators other than silica lay 0.5 eV too low on silicon, on average, and 0.5 eV too high on germanium. Barriers for holes were 0.7 eV too high on average, and Al₂O₃'s and HfO₂'s on silicon 0.9 to 2.3 eV too high. Nine of the alloy channels weren't compared, SiGe among them. The channel's gap, which the barrier for electrons subtracts, is unchecked, as are the density, the permittivity and the bonds.", "properties": {}}, "caveats": ["By our own rule, a cell is partly crystallised if its cations' strongest Bragg peak is over half a perfect crystal's. Glassy ones have 0.15 to 0.4 of it, and some lie between.", "The hybrid's gaps of these glasses can miss those of real films by about 2 eV either way. Silica's is 9.9 eV against a measured 8.9 (Afanas'ev and Stesmans, 2000)."], "quench_ps": 14.7, "partly_crystallised": false, "density_g_cm3": 4.171, "optical_permittivity_zz": 4.78, "gap_ev": {"r2scan": 3.454, "hse06": 4.564, "dielectric_dependent_pbe0": 4.94, "dielectric_dependent_pbe0_with_vibrations": 4.866}, "cations": {"Ti": {"anions_around": 5.381, "median_bond_angstrom": 1.919}, "Zr": {"anions_around": 6.214, "median_bond_angstrom": 2.131}}, "largest_force_left_ev_angstrom": 0.031, "structure_from_learned_potential": {"lattice_angstrom": [[11.083, 0.0, 0.0], [0.0, 11.083, 0.0], [0.0, 0.0, 11.083]], "sites_fractional": [["O", 0.2992, 0.3557, 0.9242], ["Ti", 0.0102, 0.1544, 0.9646], ["Zr", 0.5316, 0.177, 0.1574], ["O", 0.1182, 0.7778, 0.0033], ["Ti", 0.1677, 0.5448, 0.56], ["Ti", 0.7066, 0.2526, 0.6547], ["O", 0.3314, 0.4328, 0.7274], ["O", 0.701, 0.9136, 0.9067], ["O", 0.6719, 0.2686, 0.2265], ["O", 0.4581, 0.5854, 0.269], ["O", 0.6475, 0.0727, 0.0592], ["O", 0.8629, 0.2606, 0.6334], ["O", 0.4927, 0.2712, 0.6383], ["Zr", 0.6816, 0.8886, 0.0946], ["O", 0.6727, 0.4149, 0.6596], ["Zr", 0.822, 0.7595, 0.3424], ["Ti", 0.0368, 0.2169, 0.2992], ["Zr", 0.5953, 0.7706, 0.8353], ["Ti", 0.0281, 0.876, 0.5965], ["Ti", 0.7075, 0.4446, 0.8652], ["O", 0.1298, 0.8219, 0.4751], ["O", 0.5001, 0.8513, 0.6963], ["O", 0.459, 0.0495, 0.5535], ["O", 0.0031, 0.8457, 0.2682], ["O", 0.1842, 0.5565, 0.9027], ["Ti", 0.4916, 0.1983, 0.4764], ["Zr", 0.8587, 0.6471, 0.7456], ["O", 0.5163, 0.1023, 0.3319], ["O", 0.7802, 0.4084, 0.4031], ["Zr", 0.4294, 0.7246, 0.1677], ["O", 0.3499, 0.0966, 0.1675], ["O", 0.9008, 0.6073, 0.2671], ["O", 0.9755, 0.3648, 0.2634], ["O", 0.8636, 0.4758, 0.826], ["O", 0.8864, 0.1371, 0.3261], ["Zr", 0.2679, 0.2403, 0.065], ["O", 0.9975, 0.7864, 0.7377], ["Ti", 0.933, 0.9858, 0.212], ["Zr", 0.6911, 0.5254, 0.5024], ["O", 0.0824, 0.4674, 0.6732], ["O", 0.2574, 0.7702, 0.2136], ["O", 0.5445, 0.7774, 0.0156], ["O", 0.7462, 0.7253, 0.1526], ["Zr", 0.3632, 0.4403, 0.3057], ["Ti", 0.7637, 0.2573, 0.3538], ["O", 0.5347, 0.8676, 0.2306], ["O", 0.0738, 0.3105, 0.9844], ["O", 0.8856, 0.7063, 0.9358], ["O", 0.2094, 0.5151, 0.2185], ["Ti", 0.3766, 0.5353, 0.8821], ["O", 0.2985, 0.9279, 0.7931], ["O", 0.3132, 0.9574, 0.3689], ["O", 0.2524, 0.6709, 0.6262], ["O", 0.3533, 0.6138, 0.0353], ["O", 0.9941, 0.1269, 0.1246], ["Ti", 0.7654, 0.9296, 0.6065], ["O", 0.3389, 0.2294, 0.4177], ["Ti", 0.4341, 0.4313, 0.588], ["Zr", 0.5041, 0.9235, 0.4052], ["O", 0.4451, 0.2017, 0.9957], ["O", 0.433, 0.6653, 0.8049], ["O", 0.9161, 0.0133, 0.5937], ["Ti", 0.4093, 0.7163, 0.6231], ["O", 0.4249, 0.7784, 0.476], ["O", 0.6676, 0.9242, 0.4816], ["O", 0.6587, 0.265, 0.8331], ["O", 0.7192, 0.0659, 0.7056], ["O", 0.0325, 0.9939, 0.8705], ["O", 0.1165, 0.0377, 0.301], ["O", 0.1286, 0.013, 0.6402], ["Ti", 0.28, 0.1115, 0.3125], ["Zr", 0.1405, 0.388, 0.8277], ["Ti", 0.4264, 0.0105, 0.7187], ["O", 0.7425, 0.7995, 0.7078], ["O", 0.5148, 0.4444, 0.8847], ["O", 0.6819, 0.6753, 0.4028], ["O", 0.3201, 0.1501, 0.7513], ["O", 0.0293, 0.5597, 0.0932], ["O", 0.6827, 0.6127, 0.8232], ["O", 0.8507, 0.1465, 0.9137], ["O", 0.8349, 0.5871, 0.5838], ["O", 0.7329, 0.467, 0.0258], ["O", 0.1907, 0.2507, 0.2337], ["Ti", 0.989, 0.8441, 0.9333], ["Ti", 0.1914, 0.0476, 0.8021], ["Ti", 0.177, 0.6286, 0.0529], ["Zr", 0.8453, 0.596, 0.0792], ["O", 0.296, 0.4616, 0.489], ["O", 0.0784, 0.2339, 0.457], ["O", 0.6708, 0.205, 0.4884], ["O", 0.4157, 0.3296, 0.1797], ["O", 0.8889, 0.8209, 0.5076], ["O", 0.7818, 0.9305, 0.2584], ["Ti", 0.7032, 0.0856, 0.8798], ["Ti", 0.043, 0.5133, 0.2709], ["O", 0.5079, 0.5797, 0.5904], ["O", 0.509, 0.3879, 0.4388], ["Ti", 0.1687, 0.8689, 0.3259], ["O", 0.1922, 0.11, 0.9649], ["Zr", 0.4527, 0.2683, 0.8304], ["Zr", 0.0151, 0.1666, 0.6091], ["O", 0.0782, 0.5619, 0.4258], ["O", 0.8957, 0.9178, 0.059], ["O", 0.5253, 0.0767, 0.8238], ["O", 0.0863, 0.2162, 0.7694]]}, "structure_after_r2scan": {"lattice_angstrom": [[11.014, -0.025, 0.042], [-0.025, 11.15, -0.058], [0.042, -0.058, 11.029]], "sites_fractional": [["O", 0.2906, 0.3503, 0.9035], ["Ti", 0.0035, 0.1491, 0.976], ["Zr", 0.5306, 0.1794, 0.1577], ["O", 0.1244, 0.7789, 0.9939], ["Ti", 0.1719, 0.5609, 0.5832], ["Ti", 0.7269, 0.2491, 0.6631], ["O", 0.2911, 0.4746, 0.7114], ["O", 0.7073, 0.9112, 0.9053], ["O", 0.6707, 0.2766, 0.2086], ["O", 0.4681, 0.5877, 0.2686], ["O", 0.6436, 0.0677, 0.0591], ["O", 0.8814, 0.2594, 0.6245], ["O", 0.4505, 0.2865, 0.64], ["Zr", 0.6901, 0.89, 0.0936], ["O", 0.6755, 0.4052, 0.6644], ["Zr", 0.8181, 0.754, 0.348], ["Ti", 0.0139, 0.2202, 0.2903], ["Zr", 0.608, 0.7612, 0.8317], ["Ti", 0.0343, 0.8724, 0.5942], ["Ti", 0.7082, 0.4418, 0.8637], ["O", 0.1343, 0.8335, 0.4681], ["O", 0.51, 0.851, 0.6989], ["O", 0.4511, 0.0529, 0.555], ["O", 0.0107, 0.8151, 0.2585], ["O", 0.1849, 0.5532, 0.9192], ["Ti", 0.4799, 0.2056, 0.4865], ["Zr", 0.8808, 0.6248, 0.7408], ["O", 0.548, 0.1187, 0.3394], ["O", 0.7605, 0.3965, 0.4015], ["Zr", 0.4444, 0.7222, 0.1624], ["O", 0.3484, 0.108, 0.1773], ["O", 0.8916, 0.5983, 0.2792], ["O", 0.9911, 0.378, 0.2912], ["O", 0.8706, 0.4557, 0.8293], ["O", 0.8677, 0.1644, 0.3528], ["Zr", 0.2693, 0.2477, 0.0612], ["O", 0.0064, 0.7819, 0.7387], ["Ti", 0.948, 0.9574, 0.1981], ["Zr", 0.6816, 0.5182, 0.5051], ["O", 0.0553, 0.5227, 0.6988], ["O", 0.2655, 0.7637, 0.1988], ["O", 0.5594, 0.7716, 0.014], ["O", 0.7489, 0.7258, 0.1584], ["Zr", 0.3688, 0.4462, 0.3056], ["Ti", 0.7259, 0.2472, 0.3582], ["O", 0.5407, 0.8728, 0.2291], ["O", 0.0569, 0.3079, 0.9803], ["O", 0.8915, 0.6952, 0.9341], ["O", 0.2138, 0.519, 0.2298], ["Ti", 0.3668, 0.5378, 0.8777], ["O", 0.3002, 0.9216, 0.8013], ["O", 0.3124, 0.9653, 0.3587], ["O", 0.2508, 0.6973, 0.6234], ["O", 0.362, 0.6115, 0.0345], ["O", 0.9683, 0.1264, 0.1364], ["Ti", 0.7713, 0.923, 0.6069], ["O", 0.3407, 0.231, 0.4014], ["Ti", 0.4134, 0.4414, 0.5896], ["Zr", 0.5069, 0.9357, 0.4021], ["O", 0.4416, 0.1975, 0.9952], ["O", 0.4364, 0.6663, 0.805], ["O", 0.9242, 0.0075, 0.5898], ["Ti", 0.415, 0.7241, 0.6221], ["O", 0.4313, 0.79, 0.4769], ["O", 0.6698, 0.92, 0.4809], ["O", 0.6606, 0.2615, 0.8371], ["O", 0.7319, 0.0617, 0.7081], ["O", 0.031, 0.9935, 0.8719], ["O", 0.1083, 0.0131, 0.2718], ["O", 0.134, 0.0087, 0.6471], ["Ti", 0.2542, 0.1164, 0.3115], ["Zr", 0.1155, 0.3968, 0.8292], ["Ti", 0.427, 0.0048, 0.7211], ["O", 0.7553, 0.7955, 0.7083], ["O", 0.5045, 0.441, 0.8652], ["O", 0.6787, 0.6696, 0.4091], ["O", 0.3238, 0.1386, 0.7585], ["O", 0.0348, 0.5746, 0.1105], ["O", 0.6933, 0.6032, 0.8127], ["O", 0.851, 0.1452, 0.9135], ["O", 0.8303, 0.5787, 0.582], ["O", 0.7279, 0.4766, 0.0243], ["O", 0.1702, 0.2412, 0.2154], ["Ti", 0.9959, 0.8325, 0.9158], ["Ti", 0.1934, 0.0413, 0.8086], ["Ti", 0.1837, 0.6378, 0.0651], ["Zr", 0.8473, 0.5955, 0.0872], ["O", 0.2856, 0.4675, 0.4842], ["O", 0.1016, 0.1876, 0.4325], ["O", 0.6546, 0.2075, 0.5171], ["O", 0.4096, 0.3363, 0.1723], ["O", 0.8935, 0.8142, 0.5093], ["O", 0.7976, 0.9303, 0.2604], ["Ti", 0.704, 0.0791, 0.88], ["Ti", 0.0482, 0.5284, 0.2905], ["O", 0.5044, 0.5827, 0.5904], ["O", 0.5046, 0.3919, 0.4438], ["Ti", 0.1738, 0.8631, 0.3137], ["O", 0.1847, 0.1127, 0.97], ["Zr", 0.4575, 0.2615, 0.8322], ["Zr", 0.0283, 0.1588, 0.5958], ["O", 0.0832, 0.5801, 0.4453], ["O", 0.8985, 0.9056, 0.0499], ["O", 0.5316, 0.0761, 0.819], ["O", 0.1029, 0.2362, 0.7436]]}, "run_times": ["r²SCAN and HSE06 on the channel's crystal in our DFT code (8 atoms): 9 s on 16 vCPUs (AMD EPYC).", "melt, quench and vibrations of the glass with PET-MAD, 6 runs (105 atoms): 2,243 to 2,755 s each on 4 vCPUs (AMD EPYC).", "r²SCAN relaxation of the glass in our DFT code, 6 runs (105 atoms): 144 to 437 s each on 16 vCPUs (AMD EPYC, Intel Xeon).", "levels of the glass in our DFT code, once with HSE06 and twice with dielectric-dependent PBE0, 6 runs (105 atoms): 324 to 544 s each on 16 vCPUs (AMD EPYC, Intel Xeon).", "melt and quench of the insulator on the channel with PET-MAD, 10 runs (231 atoms): 785 to 1,268 s each on 16 vCPUs (AMD EPYC, Intel Xeon).", "r²SCAN relaxation of the stack in our DFT code, 10 runs (231 atoms): 111 to 194 s each on 16 vCPUs (AMD EPYC, Intel Xeon)."]}